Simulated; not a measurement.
{"formula": "NiPd3P2", "space_group": "Ibam", "property": "plasma frequency and Fermi velocity", "method": {"name": "r²SCAN", "program": "The DFT code and BoltzTraP2 26.3.1", "known_error": "In our tests on 28 metals, its plasma frequencies missed the measured ones by 13% in the median and were mostly too high, most of all in the magnets Fe and FeSn, at 1.7 and 2.6 times the measured."}, "notes": ["BoltzTraP2 interpolated the bands from 520 irreducible k-points. The sums over the Fermi surface are at 300 K, without spin–orbit coupling. The plasma frequency is Drude's, unscreened. All electrons are taken to have one mean free path λ, which isn't calculated. Correlations that make electrons heavier are left out."], "structure": {"cell": {"a": 5.718, "b": 11.557, "c": 5.113}, "sites": [["Ni", "4a", 0, 0, 0.25], ["Pd", "4b", 0.5, 0, 0.25], ["Pd", "8j", 0.2048, 0.1877, 0], ["P", "8j", 0.2224, 0.8826, 0]], "relaxed_in": "r²SCAN", "starting_structure": "a calculated one from the Alexandria database"}, "values": {"plasma_frequency_eV": 3.87, "rms_fermi_velocity_1e5_m_per_s": 3.94, "resistivity_times_mean_free_path_1e-16_ohm_m2": 14.3, "lowest_plasma_frequency_eV": 3.38, "highest_plasma_frequency_eV": 4.58, "resistivity_times_mean_free_path_along_best_axis_1e-16_ohm_m2": 11.2, "resistivity_times_mean_free_path_along_worst_axis_1e-16_ohm_m2": 16.9}, "ground_state": {"method": "r²SCAN", "program": "dft", "energy_above_hull_meV_per_atom": 79, "magnetic_order": "none"}, "notes_on_the_results": {"notes": ["The plasma frequency is 4.58 eV along a, 3.54 along b and 3.38 along c, with a root mean square of 3.87. On their own k-mesh, these sums have 0.52 states per eV and atom at the Fermi level.", "The resistivity times λ is 11.2 × 10⁻¹⁶ Ω m² along a, 16.1 along b and 16.9 along c, with a harmonic mean of 14.3."]}, "run_times": {"this_property": ["r²SCAN single point with band energies, 5 runs (12 atoms, 256 k-points): from 16 s (bands at 77 k-points) to 43 s (bands at 320 k-points) on 16 vCPUs (Intel Xeon), summing to 2.3 min.", "BoltzTraP2, band interpolation and Boltzmann transport, 3 runs (12 atoms, 6 bands): from 3 s (77 irreducible k-points) to 5 s (520 irreducible k-points) on 4 vCPUs (AMD EPYC), summing to 12 s.", "Together these used 37 vCPU-minutes."]}}